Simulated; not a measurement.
{"formula": "Ba2Cu2Ga", "space_group": "R-3m", "property": "one free layer's structure and bands, and the energy to peel it off the crystal", "method": {"name": "r²SCAN+rVV10", "program": "dft", "known_error": "In our tests its exfoliation energies lay within the wide scatter of measurements for three crystals and 35% under the one measurement for a fourth, and of gapless layers only graphene has been compared, whose work function it put 0.3 eV too low."}, "notes": ["The layer's values leave out spin–orbit coupling.", "The layer was relaxed with about 14 Å of vacuum between its images, keeping its symmetry, and wasn't tested for distortions or unstable vibrations. Its cell is converged to about 0.3% by its stress, with any steps made between relaxations in fixed cells.", "The space group and the ground state are the bulk crystal's, as are the sizes of the errors in the later notes, though their warnings about the method hold for the layer too."], "caution": "Some of these results are doubtful; see the notes after them.", "values": {"exfoliation_energy_meV_per_Å2": 43.7, "exfoliation_energy_meV_per_atom": 139, "exfoliation_energy_from_a_better_stacking_meV_per_Å2": 45.6, "layer_band_gap_eV": 0.0, "layer_states_at_fermi_level_per_eV_per_atom": 0.7, "layer_work_function_eV": 2.79, "layer_magnetic_order": null, "layer_thickness_between_outermost_nuclei_Å": 5.23, "layer_strain_when_freed_percent": 0.9, "layer_spacing_in_the_crystal_Å": 9.42, "shortest_contact_between_layers_Å": 4.05}, "structure": {"free_layer": {"layer_group_in_its_standard_setting": "p-3m1", "cell": {"a": 4.318, "b": 4.318, "gamma": 120.0}, "columns": ["element", "x", "y", "height_Å"], "atoms": [["Ba", 0.6667, 0.3333, -2.615], ["Ba", 0.3333, 0.6667, 2.615], ["Cu", 0.3333, 0.6667, -0.395], ["Cu", 0.6667, 0.3333, 0.395], ["Ga", 0.0, 0.0, 0.0]], "relaxed_in": "r²SCAN+rVV10"}, "bulk_crystal": {"cell": {"a": 4.278, "c": 28.274}, "sites": [["Ba", "6c", 0, 0, 0.4285], ["Cu", "6c", 0, 0, 0.3199], ["Ga", "3a", 0, 0, 0]], "relaxed_in": "r²SCAN+rVV10", "starting_structure": "a calculated one from the Alexandria database"}}, "ground_state": {"method": "r²SCAN+rVV10", "program": "dft", "energy_above_hull_meV_per_atom": 29, "magnetic_order": "ferromagnetic", "kind_of_order_is_decided_in_this_method": false}, "notes_on_the_results": {"notes": ["Those differ slightly, which adds to the error of any difference between the runs, and can by itself fail a check.", "By an estimate from runs of rigid layers, the crystal would gain 1.9 meV/Å² by sliding its layers to another stacking.", "The crystal's moments died in the free layer, and its values are without them. But its runs passed through a lower state on the way, so it may well be magnetic, and no order is given.", "The shortest contact between the crystal's layers is Ba–Ba, which may be partly a chemical bond, unlike those in the van der Waals crystals of our tests.", "The remaining notes are on the crystal's structure and ground state.", "An estimate puts this formula's other structure higher. It rests on a stored DFT result in the DFT code's r²SCAN, shifted by a fit to the scale of the DFT code's r²SCAN+rVV10. Only the shift depends on a structure that a learned potential relaxed.", "The magnetic order is undecided, since no order with opposed spins was tried. DFT often gives a metal weak moments that the real one lacks, so this one's may not be real."]}, "run_times": {"this_property": ["r²SCAN+rVV10 single point, 16 runs (5 atoms, 1,183 k-points, spin-polarised): 15 to 93 s each on 16 vCPUs (AMD EPYC), summing to 17 min.", "r²SCAN+rVV10 single point, 4 runs (5 atoms, 169 k-points, cell with vacuum): from 17 s to 3.5 min (spin-polarised) on 4 vCPUs (AMD EPYC), summing to 7.9 min.", "r²SCAN+rVV10 relaxation in a fixed cell, 3 runs (5 atoms, 169 k-points, cell with vacuum): from 21 s (3 steps) to 37 s (5 steps) on 16 vCPUs (AMD EPYC), summing to 82 s.", "r²SCAN+rVV10 single point with band energies (5 atoms, 169 k-points, bands at 111 k-points, cell with vacuum): 13 s on 16 vCPUs (AMD EPYC).", "Together these used 5.4 vCPU-hours."]}}